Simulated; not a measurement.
{"formula": "CsLuS2", "space_group": "R-3m", "property": "refractive index and optical absorption", "method": {"name": "r²SCAN+rVV10 by independent particles, moved to HSE06's gap, without excitons, local fields, phonons or spin–orbit coupling", "program": "dft", "known_error": "In our tests on 54 crystals with direct gaps over 1.2 eV, it missed the refractive index measured below the gap by 3% on average, while Abbe numbers were about a quarter too high, and absorption near the edge was often only half the measured."}, "notes": ["The onsets share the error of HSE06's gap. In our tests on 150 semiconductors to which it gave 1 to 4 eV, HSE06 missed the measured gap by 0.3 eV on average, and was up to about 1 eV too narrow in ionic ones.", "Coordinates of k are in the reciprocal axes of the conventional cell.", "The remaining notes are on the crystal's structure and ground state.", "The gap in r²SCAN+rVV10 is typically 20 to 30% too narrow, by our tests."], "caution": "Some of these results are doubtful; see the notes after them.", "structure": {"cell": {"a": 3.97, "c": 23.994}, "sites": [["Cs", "3a", 0, 0, 0], ["Lu", "3b", 0, 0, 0.5], ["S", "6c", 0, 0, 0.2267]], "relaxed_in": "r²SCAN+rVV10", "starting_structure": "a calculated one from the Materials Project"}, "values": {"refractive_index_at_long_wavelengths": 2.2, "electronic_permittivity": 4.82, "refractive_index_at_589_nm": 2.29, "refractive_index_at_589_nm_by_polarisation": {"across c": 2.31, "along c": 2.25}, "birefringence_at_long_wavelengths": 0.045, "birefringence_at_589_nm": 0.056, "abbe_number": 17, "onset_of_direct_absorption_at_1_per_μm_eV": 3.75, "onset_above_band_gap_eV": 0.79, "onset_of_direct_absorption_at_10_per_μm_eV": 3.91, "direct_absorption_at_589_nm_per_μm": 0, "efficiency_of_an_ideal_solar_cell_0.5_μm_thick_by_direct_absorption_percent": 0.3}, "ground_state": {"method": "r²SCAN+rVV10", "program": "dft", "energy_above_hull_meV_per_atom": 0, "magnetic_order": "none"}, "notes_on_the_results": {"notes": ["Every transition is moved up by 0.69 eV, which makes the least direct gap 3.75 eV, as in HSE06. The band gap in HSE06 is 2.96 eV, and without phonons nothing is absorbed between the two.", "The transition across r²SCAN+rVV10's least direct gap, at the zone-boundary point k = (0, 0.5, 1), is allowed: its Kane energy 2|p|²/m is 1.37 eV, as a mean over polarisations (0.52 across c and 3.0 along c). Another strong transition lies only 0.10 eV higher, and isn't counted.", "The polarisations' onsets lie close together: their spread, from where one reaches 1 per μm to where all do, is 0.02 eV.", "Up to 11 eV, the mean ε₂, smoothed, has peaks of 5.3 at 5.0 eV and 8.1 at 7.4 eV.", "Sunlight (AM1.5G) offers 2.1 mA/cm² above the band gap of 2.96 eV, of which a film 500 nm thick on a mirror, with no reflection at its front, absorbs 0.1 by direct transitions. With only the radiative loss of a perfect absorber with that gap, a film's efficiency would be 0.3%. With so indirect a gap a real film also absorbs with a phonon's help, as silicon does, and could be far more efficient.", "Spin–orbit coupling, which is left out, narrows the band gap by 0.06 eV, and may move the onsets by as much."]}, "run_times": {"this_property": ["HSE06 single point with band energies (4 atoms, 100 k-points, bands at 1 k-point): 10 s on 16 vCPUs (AMD EPYC).", "r²SCAN+rVV10 single point with independent-particle optics, 2 runs (4 atoms, 196 k-points): 9 s (1 k-point for the optics, 15 empty bands) and 86 s (26 empty bands) on 4 vCPUs (AMD EPYC).", "Together these used 9.0 vCPU-minutes."]}}